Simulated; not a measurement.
{"formula": "MgZrN2", "space_group": "R-3m", "property": "point defect", "of": {"defect": "Al on Zr's site"}, "method": {"name": "r²SCAN supercell at one k-point, searched from several starting structures in PBEsol, corrected for its size, and set against HSE06's band edges", "program": "VASP 6.6.1, with our DFT code for the band edges and the permittivity, and pydefect 0.10.1 for the correction", "known_error": "Twenty-four acceptors' levels were 0.26 eV from measured ones on average, and mostly too deep; formation energies were 0.5 eV off for Schottky and Frenkel pairs, nearly all in halides, and a like calculation of neutral oxygen vacancies was 0.8 eV off."}, "notes": ["Charges from +1 to −1 were calculated, in a supercell of 60 atoms whose images lie 9.6 Å apart. There, at one mean-value k-point, away from Γ, VASP relaxed nine defect structures with PBEsol, and then, with r²SCAN, the best at each charge that the defect held. A relaxation stops, often at its first step in the second functional, once it is predicted to gain under 4 meV more in the first or 8 meV in the second, and that gain is counted. One that runs out of steps may have up to 50 meV left. The size correction (after Kumagai and Oba) uses a static permittivity of 24 to 62 by axis.", "N₂ is taken as no richer than at 1000 K and 1 bar, and all else is at 0 K.", "Only the nearest neighbours are listed, so longer bonds may be left out.", "The remaining notes are on the crystal's structure and ground state.", "The gap in r²SCAN is typically 20 to 30% too narrow, by our tests."], "caution": "The crystal's structure or ground state is in some doubt; see the notes after the results.", "structure": {"cell": {"a": 3.214, "c": 15.383}, "sites": [["Mg", "3a", 0, 0, 0], ["Zr", "3b", 0, 0, 0.5], ["N", "6c", 0, 0, 0.2461]], "relaxed_in": "r²SCAN", "starting_structure": "a calculated one from the Alexandria database"}, "values": {"host_band_gap_eV": 2.04, "stable_charges": [0, -1], "transition_levels": [{"charges": "0/-1", "above_valence_band_eV": 0.01, "below_conduction_band_eV": 2.04, "kind": "shallow acceptor"}], "formation_energy_with_fermi_level_at_valence_band_top_eV": {"+1": 3.09, "0": 2.89, "-1": 2.9}, "formation_energy_with_fermi_level_in_mid_gap_eV": 1.88, "growth_for_these_energies": {"favours_the_defect": "most", "chemical_potentials_from_elements_at_0_K_eV": {"Al": -2.23, "Zr": -3.48}, "in_equilibrium_with": ["N₂ gas at 1000 K and 1 bar", "solid Mg₃N₂ from the Materials Project", "solid AlN from the Materials Project"]}}, "ground_state": {"method": "r²SCAN", "program": "our DFT code", "energy_above_hull_meV_per_atom": 11, "magnetic_order": "none"}, "notes_on_the_results": {"notes": ["Aligned by the mean electrostatic potential, HSE06's valence-band top lies 0.51 eV below r²SCAN's, and its conduction-band bottom 0.08 eV above r²SCAN's, whose gap is 1.45 eV with the supercell's settings. Unless it is said below, a deep level stays put while those edges move, so its depth changes by that edge's shift.", "The level (0/−1) is shallow: no deeper state of its hole was found by a search that began in PBEsol, and a hydrogen-like model with a calculated band mass of 0.72 free-electron masses binds it by under 0.01 eV. No positive state was found to be stable in the gap (though the crossing (+1/−1) lies only 0.09 eV inside the valence band).", "At a charge of −1, it has 6 N at 2.16 Å, where Zr had 6 N at 2.22 Å.", "At a charge of +1 it or the atoms near it can rearrange, but the best such structure that was found misses being stable by 0.19 eV where it comes nearest: it has 6 N at 1.92 to 2.32 Å, where Zr had 6 N at 2.22 Å, and lies 0.3 Å off the site, and 2 N atoms have moved 0.7 Å towards the defect's site.", "The remaining notes are on the crystal's structure and ground state.", "The crystal lies 11 meV per atom above another structure of this formula, one from the Materials Project in space group I4_1/amd."]}, "run_times": {"this_property": ["Our DFT code, r²SCAN single point (4 atoms, 196 k-points): 5 s on 4 vCPUs (AMD EPYC).", "Our DFT code, HSE06 single point with band energies (4 atoms, 432 k-points, bands at 2 k-points): 21 s on 16 vCPUs (AMD EPYC).", "Our DFT code, r²SCAN single point with band energies (4 atoms, 500 k-points, bands at 4 k-points): 5 s on 4 vCPUs (AMD EPYC).", "Our DFT code, r²SCAN DFPT Γ-point phonons, permittivity and Born charges with their ground state (4 atoms, 338 k-points, further k-points of its own for the field's response): 26 s on 4 vCPUs (AMD EPYC).", "pydefect, finite-size charge corrections, 9 runs: 2 s each on 4 vCPUs (Intel Xeon), summing to 18 s.", "Its runs, timed or not, include those on the perfect crystal, and any on an element, but not those behind its hull of competing phases."]}}